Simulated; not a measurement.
{"formula": "CsSrVO4", "space_group": "P2_1/m", "property": "electric field gradients and quadrupole couplings", "method": {"name": "r²SCAN", "program": "dft", "known_error": "In our tests on 74 crystals, 83 quadrupole couplings of various elements lay typically 10% from the measured ones, and within 25% four times in five, though small ones can be far off."}, "notes": ["The gradients are for atoms at rest. Vzz is the tensor's principal value of largest size. A coupling is the size of eQVzz/h, for the isotope's tabulated quadrupole moment Q (Stone, IAEA, INDC(NDS)-0833, 2021). A site's number counts its element's sites in the structure's order.", "The remaining notes are on the crystal's structure and ground state.", "In a chromate or an alkali metal's vanadate, the gap in r²SCAN can be too wide, as four were by 15 to 23% in our tests."], "values": {"sites": {"Cs": {"Vzz_1e21_V_per_m2": 4.69, "asymmetry": 0.68, "isotope": "133Cs", "quadrupole_coupling_size_MHz": 0.389, "highest_NQR_line_MHz": 0.079}, "Sr": {"Vzz_1e21_V_per_m2": 4.21, "asymmetry": 0.41, "isotope": "87Sr", "quadrupole_coupling_size_MHz": 31.0, "highest_NQR_line_MHz": 5.1}, "V": {"Vzz_1e21_V_per_m2": -3.03, "asymmetry": 0.11, "Vzz_axis": "at 80° to its shortest bond (to O)", "isotope": "51V", "quadrupole_coupling_size_MHz": 3.81, "highest_NQR_line_MHz": 0.815}, "O1": {"Vzz_1e21_V_per_m2": 1.03, "asymmetry": 0.07, "isotope": "17O", "quadrupole_coupling_size_MHz": 0.64, "highest_NQR_line_MHz": 0.192}, "O2": {"Vzz_1e21_V_per_m2": -0.93, "asymmetry": 0.42, "isotope": "17O", "quadrupole_coupling_size_MHz": 0.575, "highest_NQR_line_MHz": 0.167}, "O3": {"Vzz_1e21_V_per_m2": 1.26, "asymmetry": 0.27, "isotope": "17O", "quadrupole_coupling_size_MHz": 0.778, "highest_NQR_line_MHz": 0.23}}}, "structure": {"cell": {"a": 6.13, "b": 5.992, "c": 7.959, "beta": 106.5}, "sites": [["Cs", "2e", 0.2117, 0.25, 0.4321], ["Sr", "2e", 0.2768, 0.25, 0.948], ["V", "2e", 0.7374, 0.25, 0.8391], ["O", "2e", 0.9061, 0.25, 0.7006], ["O", "2e", 0.9155, 0.25, 0.0461], ["O", "4f", 0.4405, 0.5231, 0.1859]], "relaxed_in": "r²SCAN", "starting_structure": "a calculated one from the Alexandria database"}, "ground_state": {"method": "r²SCAN", "program": "dft", "energy_above_hull_meV_per_atom": 22, "magnetic_order": "none"}, "notes_on_the_results": {"notes": ["By Löwdin's projections, V's d orbitals hold 3.33 electrons, and dxy + dx²−y² − (dxz + dyz)/2 − dz² is −0.04, with z along the axis of Vzz. These counts move charge from anions to cations, so they compare only between sites with like neighbours, and to about 0.03 electron. A positive imbalance makes Vzz more positive, but uneven p orbitals, which aren't counted, often outweigh it."]}, "run_times": {"this_property": ["r²SCAN single point with electric field gradients (14 atoms, 150 k-points): 13 s on 16 vCPUs (Intel Xeon).", "r²SCAN single point (14 atoms, 150 k-points): 10 s on 16 vCPUs (AMD EPYC).", "Together these used 6.1 vCPU-minutes."]}}